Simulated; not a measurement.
{"formula": "Ca4SnAs", "space_group": "P4/mmm", "property": "orbital make-up of the electronic states", "method": {"name": "r²SCAN, with Löwdin's projections of the states", "program": "our DFT code", "known_error": "In our tests on 61 crystals, our DFT code and VASP agreed within 0.05 eV on a centre and 1 point on a share nine times in ten, but another choice of orbitals often changes a share by 10 to 60% of itself, and typically moves a centre by 0.1 eV, or by 0.3 for an early metal's d and 0.7 for a metal's p."}, "notes": ["Our DFT code projects the states on free atoms' orbitals, made orthogonal by Löwdin's method, and our own script averages over energy, so counts and shares are approximate.", "A shell's centre is the mean energy of the middle 80% of its filled states, over all its element's atoms, and its marks are the means around their 10% and 90% points. Its count includes its share of the bonds, so a formally empty shell has one too.", "Energies are from the Fermi level, and states are counted down to −17 eV. A shell may have gaps between its marks, so its centre is a mean and needn't be a level. Weight in a distant band can pull a mark far out, and the centre too.", "Densities of states are of both spins, and are converged to about 5%, except beside narrow peaks and in dips. Those at the Fermi level are averaged over about 0.1 eV, so beside a steep edge they take in its tail.", "The rest of the states lies in shells that aren't named, such as most elements' outer s, or in no orbital, as between the atoms. Most metals' empty p shells aren't projected on, so their neighbours' counts and shares take in part of that weight.", "The empty d shell of Ca is projected on for the shares, and not for the counts.", "The d shell of Ca is wide enough to take in part of the neighbours' states, so its weight at the Fermi level can be too high.", "These states are calculated without spin–orbit coupling, which would split Sn 5p."], "values": {"filled_shells": {"Sn 5s": {"electrons_per_atom": 1.7, "centre_eV": -7.34, "lower_mark_eV": -7.5, "upper_mark_eV": -6.3}, "Sn 5p": {"electrons_per_atom": 4.6, "centre_eV": -1.73, "lower_mark_eV": -2.7, "upper_mark_eV": -1.2}, "As 4s": {"electrons_per_atom": 1.8, "centre_eV": -11.08, "lower_mark_eV": -11.2, "upper_mark_eV": -10.6}, "As 4p": {"electrons_per_atom": 5.0, "centre_eV": -3.09, "lower_mark_eV": -3.7, "upper_mark_eV": -2.0}}, "states_at_the_fermi_level_per_eV_per_atom": 0.26, "mean_states_per_eV_per_atom_in_ranges_from_the_fermi_level": {"−1.5 to 0 eV": 0.29, "−0.3 to 0 eV": 0.43, "0 to 0.3 eV": 0.19, "0 to 1.5 eV": 0.6}, "shares_at_the_fermi_level_percent": {"Ca 3d": 76, "Sn 5p": 3, "As 4p": 2, "Sn 5s": 1, "As 4s": 1, "the rest": 18}, "states_at_the_fermi_level_per_eV_per_atom_of_its_element": {"Ca 3d": 0.3, "Sn 5s": 0.011, "Sn 5p": 0.046, "As 4s": 0.008, "As 4p": 0.029}}, "structure": {"cell": {"a": 5.132, "c": 7.266}, "sites": [["Ca", "4i", 0, 0.5, 0.261], ["Sn", "1a", 0, 0, 0], ["As", "1d", 0.5, 0.5, 0.5]], "relaxed_in": "r²SCAN", "starting_structure": "a calculated one from the Alexandria database"}, "ground_state": {"method": "r²SCAN", "program": "our DFT code", "energy_above_hull_meV_per_atom": null, "magnetic_order": "antiferromagnetic"}, "notes_on_the_results": {"notes": ["Within 1.5 eV of the Fermi level the density of states, per eV and atom and averaged over about 0.1 eV, is highest (1.35) at the upper end of that range. Unaveraged, it is under 0.002, as in a gap or a very light band, from about −1.01 to −0.71 eV.", "The remaining notes are on the crystal's structure and ground state.", "The spin density's absolute value adds up to 0.45 μB per formula unit, and the moments within atomic spheres, without their signs, to 0.04. Before it's relaxed, this state lies 4.2 meV per atom below the one without spin, and 3.9 on a finer k-mesh. Another pattern of the spins is too close in energy to rank, so the pattern is in doubt, and with it the bands near the Fermi level. DFT often gives a metal weak moments that the real one lacks, so this one's may not be real.", "The lowest ferromagnetic state lies 2.9 meV per atom above this one, with the full k-points and before either is relaxed.", "The energy above the hull has no value, since the competing phases weren't searched for spins that no one atom holds, which could lower them too. The crystal's state without spin lies at least 54 meV per atom above the hull, by our list of measured and predicted phases in the same method, and perhaps much more."]}, "run_times": {"this_property": ["Our DFT code, r²SCAN single point with density of states, 2 runs (12 atoms, 175 k-points, 832-point k-mesh for the density of states, spin-polarised): 4.3 to 4.7 min each on 4 vCPUs (Intel Xeon).", "Of these, the runs added for the analysis of the shells (methods run: r²SCAN) used 17 vCPU-minutes.", "Of these, the runs added for the analysis of the Fermi level (methods run: r²SCAN) used 19 vCPU-minutes.", "A calculation may also rest on runs that weren't added for it."]}}